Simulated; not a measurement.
{"property": "capture of carriers at a defect's level", "host": "monoclinic HfO₂", "formula": "HfO2", "space_group": "P2_1/c", "defect": "Al on a site of Hf next to F on a site of O", "symbol": "Al_Hf–F_O", "level": "(+2/+1)", "lies_on": "site 2 of O's 2 kinds (3 Hf at a mean 2.08 Å in the crystal)", "series": ["Capture at the levels of Al_Hf–F_O in monoclinic HfO₂", "Capture at the (+2/+1) level of Al_Hf in monoclinic HfO₂, alone and with a neighbouring defect", "Capture at the (+2/+1) level of F_O in monoclinic HfO₂, alone and with a neighbouring defect"], "method": "Every value is calculated by DFT, and not measured, in our plane-wave PAW DFT code. Each is under its method's name: the screened hybrid HSE06; DD-r²SCAN, which is r²SCAN with a share of 1/ε∞ = 0.22 of unscreened exact exchange; the middle-range hybrid HISS; or plain r²SCAN, whose gap is too narrow. The cell has 144 sites, on r²SCAN's lattice, with one mean-value k-point and smooth cutoffs centred on 510 eV (HSE06 and HISS) and 570 eV (DD-r²SCAN and r²SCAN). Each charge's start came from a search of many sites, shapes and spins in r²SCAN and HSE06, on an earlier build. HSE06 relaxed those starts. To find two states that a downhill path joins, one charge's structure is then given the other charge and relaxed. Each method relaxed both states at those spins, and followed each along the line through the minima, with closed shells kept unpolarised. Lower electronic states were searched for at both minima's structures, and not at the other points. The points take a looser SCF tolerance than the default, which moved a test's energy by under 0.2 meV. Where the carrier leaves its orbital on the defect, the difference of the two curves is extended as a straight line. Levels have Kumagai and Oba's correction (Phys. Rev. B 89, 195205), and count from that method's own band edges. The ions beyond the cell are added, as a second vibration that a point charge displaces, to the relaxation energies, Huang–Rhys factors, light, barriers and cross-sections. Cross-sections follow Alkauskas, Yan and Van de Walle (Phys. Rev. B 90, 075202), on each method's anharmonic curves. All take HSE06's electron–phonon coupling with the bands within 26 meV of the edge, uncorrected for the cell's charge, and a point charge's Sommerfeld factor at HSE06's harmonic mean mass. That analysis is by our own code. There is no spin–orbit coupling, dispersion term, vibrational entropy or narrowing of the gap by vibrations.", "lab_check": {"result": "This kind missed most of the marks that were set before it was compared with measurements. Only its levels passed. The figures are HSE06's, mostly for Si, Ge and GaN, and no gate oxide or silicon nitride was checked.", "levels": "Passed in HSE06 and DD-r²SCAN, and missed in the other two. 55 of 57 were found, and missed by 0.13 eV on average (10% of the gap), and by up to 0.67. DD-r²SCAN's missed by 0.13, HISS's by 0.18 and r²SCAN's by 0.28. Differences within a host missed by 0.14 eV, which is 90% of their mean size, though those over 0.2 eV had the right sign in 93% of pairs. The only three in oxides (Ga₂O₃ and ZnO) were all about 0.4 eV too shallow (34 to 71% of their depth). HSE06's gaps of GaN and AlN are 8% too narrow, and the other hybrids' 5 to 16% too wide. Oxides' gaps may be further off.", "relaxation_energies": "Missed. 20 were too large by 0.17 eV on average (53% of the measured mean), as an offset and not a factor, and the other hybrids' were larger still. In GaN about 0.07 eV of that comes from how the measured ones are defined. Changes within a host were good to 28%, and those over 0.1 eV had the right sign in 96% of pairs. Ten phonon energies were 37% too low, largely as they leave out the ions beyond the cell.", "light": "Missed. All 16 energies were too low, by 0.45 eV on average (17%; DD-r²SCAN's missed by 12% and HISS's by 11%) and by up to 1.3 in ZnO, though changes over 0.2 eV within a host all had the right sign. Ten widths in GaN were within 11% on average, but their order was unreliable.", "cross_sections": "Missed badly. 30 of 44 got a value. The 16 that release under three times their relaxation energy were off by a median factor of 10, and by up to 10⁵. The other 14 were off by a median factor of about 6,000, and by up to 10¹⁰ or more, nearly all too low, as were all 7 at attractive centres.", "barriers": "Missed. The cross-sections' own had a value for only 11, which missed by 0.02 eV on average, or as much as their size. Of the 16 classical barriers on the curves, 8 were under 0.1 eV, and the rest were 0.12 to 2.3 eV. So a high barrier or a small cross-section here doesn't show that the real capture is slow."}, "known_error": "A random sample, of 69 levels of 25 defects, was repeated in HSE06 in a cell about twice as large, at one k-point. In gaps over 2 eV the levels moved by 0.3% of the gap on average, the relaxation energies by 1.5% of their mean and the barriers by 5% of theirs. In narrower gaps those were 1.3%, 7% and 27%, the last mostly in a few cases. Cross-sections typically moved under twofold, but at worst by over 10⁵ (in Ge). By the later, fuller set of those repeats, about one in nine distances between the minima, and one in seven Huang–Rhys factors, moved by 10% or more. Searching 26 crossings in all coordinates changed their barriers by about 20% of their mean, and lowered 5 by over 0.1 eV. In a small cell, VASP's HSE06 repeated 172 sums of the two relaxation energies to 0.3% of their mean in the wider gaps, and to 0.5% in the narrower. In one more it ended in another electronic state, and was 55% higher. A barrier that rests on an extended curve is rough. Searching 61 defects again, with three times the random moves, found a lower state at 7 of their 183 stable charges (4%).", "definitions": "Q is the mass-weighted distance along the straight line from the higher charge's minimum (x = 0) to the lower's (x = 1). A charge's relaxation energy is its energy at the other's structure above its own minimum. Its phonon energy is from the cell's curvature along Q about that minimum, and its Huang–Rhys factor counts the phonons in its relaxation. A barrier on the curves is the least classical energy at which the two states meet, with the carrier at its band's edge. Tunnelling or a crossing off the line can make a real activation energy far lower, and a repulsive centre's field adds to it. Marcus's is (released − λ)²/4λ, for the mean relaxation energy λ, where the two are within twofold. A capture is inverted if it releases more than the final charge's relaxation energy. Light's energies are vertical ones, between the level and that band's edge. They're given where they lie in the gap and both charges keep the carrier on the defect, and don't show that it glows. A width is at half height, for a Gaussian. It takes one vibration along the line for all those in the cell, and so is narrower than they would give wherever soft and stiff ones both take part. A cross-section is for direct capture by many phonons alone, into one final structure, and is the coefficient over √(3kT/m), with the density-of-states mass. It leaves out capture through excited or hydrogen-like states, other vibrations, Auger capture and light, so a real one can be far larger. The carrier is taken to be in its band, though many oxides trap holes by themselves. A host's atom between the sites, with an empty site beside it, has sometimes just swung aside by about 1 Å, with its bonds whole. A small v is a vacancy.", "notes_with_values_in_HSE06_unless_they_name_another_method": ["In this host HSE06 traps a hole with no defect, about 0.11 eV from its band's edge. So a defect binds one only by as much as its level is deeper than that.", "Some of these results are doubtful; see the notes after them."], "band_gap_eV": {"HSE06": 5.72, "DD-r²SCAN": 6.58, "HISS": 6.58, "r²SCAN": 4.59}, "level_above_valence_band_eV": {"HSE06": 0.26, "DD-r²SCAN": 0.75, "HISS": 0.7}, "distance_between_the_minima_u½Å": {"HSE06": 2.92, "DD-r²SCAN": 3.07, "HISS": 3.19}, "longest_move_of_an_atom_Å": {"HSE06": 0.13, "DD-r²SCAN": 0.12, "HISS": 0.12}, "part_of_each_relaxation_energy_from_ions_beyond_the_cell_eV": 0.28, "states": [{"charge": 2, "net_spin_μB": 2, "structure_in_HSE06": "One Al lies 0.35 Å from a 7-fold site of Hf, with 5 O at 1.83 to 2.04 Å and 1 F at 2.19 Å. One F lies on a 3-fold site of O, with 2 Hf at 2.11 to 2.14 Å, 1 Al at 2.19 Å and 4 O at 2.43 to 2.73 Å. Those two atoms are 2.19 Å apart.", "relaxation_is_a_rough_one_from_an_extended_curve_in": "HSE06, DD-r²SCAN and HISS", "relaxation_energy_eV": {"HSE06": 0.95, "DD-r²SCAN": 1.16, "HISS": 1.3}, "phonon_energy_meV": {"HSE06": 28, "DD-r²SCAN": 28, "HISS": 29}, "Huang_Rhys_factor": {"HSE06": 27.0, "DD-r²SCAN": 34.0, "HISS": 38.0}}, {"charge": 1, "net_spin_μB": 1, "structure_in_HSE06": "One Al lies 0.31 Å from a 7-fold site of Hf, with 5 O at 1.84 to 2.02 Å and 1 F at 2.30 Å. One F lies on a 3-fold site of O, with 2 Hf at 2.09 to 2.12 Å, 1 Al at 2.30 Å and 4 O at 2.44 to 2.71 Å. Those two atoms are 2.30 Å apart.", "relaxation_energy_eV": {"HSE06": 1.15, "DD-r²SCAN": 1.29, "HISS": 1.4}, "phonon_energy_meV": {"HSE06": 31, "DD-r²SCAN": 31, "HISS": 31}, "Huang_Rhys_factor": {"HSE06": 32.0, "DD-r²SCAN": 36.0, "HISS": 39.0}}], "electron_capture": {"reaction": "Al_Hf–F_O(+2) + e⁻ → Al_Hf–F_O(+1)", "centre": "attractive", "energy_released_eV": {"HSE06": 5.46, "DD-r²SCAN": 5.83, "HISS": 5.88}, "barrier_rests_on_an_extended_curve_in": "HSE06, DD-r²SCAN and HISS", "barrier_on_the_curves_eV": {"HSE06": "over 2.5", "DD-r²SCAN": "over 2.5", "HISS": "over 2.5"}, "Marcus's_barrier_eV": {"HSE06": "over 2.5", "DD-r²SCAN": "over 2.5", "HISS": "over 2.5"}, "emitted_light_eV": {"HSE06": 4.31, "DD-r²SCAN": 4.55, "HISS": 4.48}, "its_width_at_0_K_eV": {"HSE06": 0.49, "DD-r²SCAN": 0.53, "HISS": 0.56}, "doubts_on_the_cross_section": "In HSE06 the capture releases over three times its relaxation energy, where one vibration gives far too little, and other routes usually take over. An attractive centre often captures much faster through its hydrogen-like states.", "direct_multiphonon_cross_section_at_300_K_cm²": {"HSE06": "under 1e-24", "DD-r²SCAN": "under 1e-24", "HISS": "under 1e-24"}, "in_HSE06": {"coupling_eV_per_u½Å": 0.0055, "coupling_taken_at": "Al_Hf–F_O(+2)", "Sommerfeld_factor_at_300_K": 21.0}}, "hole_capture": {"reaction": "Al_Hf–F_O(+1) + h⁺ → Al_Hf–F_O(+2)", "centre": "repulsive", "energy_released_eV": {"HSE06": 0.26, "DD-r²SCAN": 0.75, "HISS": 0.7}, "barrier_rests_on_an_extended_curve_in": "DD-r²SCAN and HISS", "barrier_on_the_curves_eV": {"DD-r²SCAN": 0.04, "HISS": 0.08}, "Marcus's_barrier_eV": {"HSE06": 0.15, "DD-r²SCAN": 0.05, "HISS": 0.08}, "absorbed_light_that_frees_the_carrier_eV": {"HSE06": 1.41, "DD-r²SCAN": 2.03, "HISS": 2.1}, "direct_multiphonon_cross_section_at_300_K_cm²": {"HSE06": 8.7e-20, "DD-r²SCAN": 7.2e-18, "HISS": 1.9e-18}, "its_range_among_the_hybrids_in_decades": 1.9, "in_HSE06": {"coupling_eV_per_u½Å": 0.026, "coupling_taken_at": "Al_Hf–F_O(+2)", "Sommerfeld_factor_at_300_K": 0.0014, "coefficient_at_300_K_cm³_per_s": 5.7e-13, "cross_section_cm²": {"150 K": 6.8e-22, "450 K": 8.3e-19}, "its_activation_energy_near_300_K_eV": 0.16}}, "agreement_between_methods": {"the_level_lies": {"in the gap's lower half": "HSE06, DD-r²SCAN and HISS"}, "the_lower_barrier_on_the_curves_is": {"the hole's": "HSE06, DD-r²SCAN and HISS"}, "the_electron's_capture_is": {"inverted": "HSE06, DD-r²SCAN and HISS"}, "the_hole's_capture_is": {"not inverted": "HSE06, DD-r²SCAN and HISS"}, "range_of_λ_among_the_hybrids_as_percent_of_its_mean": 25}, "atoms_in_HSE06": {"orbital_that_takes_the_carrier": "By Löwdin's projections at x = 0.5 and one k-point, which can make like atoms differ, it has 55% on O9 (mostly p), 10% on O10 (mostly p), 7% on O5 (mostly p) and 6% on O2 (mostly p), and 4% on the half of the atoms that is furthest from the defect.", "bonds_and_near_distances_that_change_most_Å_from_+2_to_+1": ["Hf5–O9 2.200 → 2.060", "Hf6–O2 2.507 → 2.367", "Al1–F1 2.189 → 2.298", "Hf4–O5 2.410 → 2.322", "Hf3–O9 2.196 → 2.125", "Hf3–O11 2.033 → 2.104"], "columns": "atom | place at x = 0, in Å from the defect's middle | move to x = 1, in Å | moments at x = 0 and 1, in μB | Bader charges likewise", "nearest_atoms": ["Al1 | -0.41 -0.47 -0.90 | -0.02 0.02 -0.06 | 0.01 0.01 | 2.59 2.59", "F1 | 0.41 0.47 0.90 | 0.02 0.01 0.06 | 0.00 0.00 | -0.83 -0.82", "O1 | 1.26 -1.22 -0.73 | -0.01 0.02 -0.01 | 0.04 0.07 | -1.46 -1.44", "O2 | -1.08 -1.38 -2.40 | 0.04 -0.12 -0.01 | 0.06 0.00 | -1.48 -1.50", "O3 | -1.40 -1.70 0.14 | 0.00 0.00 -0.01 | 0.00 0.00 | -1.49 -1.49", "O4 | -1.70 0.87 -0.24 | 0.00 -0.02 0.06 | 0.06 0.01 | -1.47 -1.49", "O5 | 0.58 1.10 -1.75 | 0.09 -0.01 0.07 | 0.85 0.80 | -0.87 -0.90", "Hf1 | 2.17 -0.66 1.12 | 0.00 0.01 0.00 | 0.00 0.00 | 2.78 2.78", "Hf2 | -0.86 2.07 1.56 | -0.01 -0.01 0.00 | 0.00 0.00 | 2.80 2.79", "O6 | -0.08 1.32 3.40 | -0.01 0.01 0.02 | 0.00 0.00 | -1.36 -1.36", "O7 | 0.90 -2.08 1.84 | 0.00 0.00 0.00 | 0.00 0.00 | -1.35 -1.36", "O8 | 0.90 3.05 1.81 | 0.00 0.00 0.00 | 0.00 0.00 | -1.35 -1.36", "O9 | -1.73 1.04 -2.91 | 0.12 -0.02 0.04 | 0.71 0.02 | -0.88 -1.36", "Hf3 | -2.62 2.42 -1.46 | 0.06 -0.06 -0.07 | 0.00 0.00 | 2.77 2.79", "Hf4 | 2.57 2.44 -1.49 | -0.02 0.00 0.00 | 0.00 0.01 | 2.77 2.77", "Hf5 | 0.03 2.04 -3.77 | -0.05 -0.05 0.02 | 0.01 0.01 | 2.77 2.76", "Hf6 | 0.07 -3.19 -3.69 | -0.03 0.02 0.01 | 0.00 0.00 | 2.76 2.77", "O10 | -3.31 3.04 -3.39 | -0.07 0.09 0.02 | 0.09 0.00 | -1.31 -1.35", "O11 | -3.79 3.94 -0.78 | 0.01 -0.03 0.00 | 0.00 0.00 | -1.36 -1.36"]}, "curves_in_HSE06": {"columns": "x | Q in u½Å | the cell's energy in eV above its own minimum, of Al_Hf–F_O(+2) | of Al_Hf–F_O(+1). Brackets mark a point that the curve leaves out, as one charge's electrons are changing their state there or before it, and a dash one that wasn't obtained.", "points": ["-1.76 | -5.15 | 2.600 | –", "-1.30 | -3.79 | 1.401 | –", "-0.86 | -2.50 | 0.604 | –", "-0.43 | -1.24 | 0.148 | (1.523)", "0.00 | 0.00 | 0.000 | 0.862", "0.25 | 0.73 | 0.049 | 0.506", "0.50 | 1.46 | 0.190 | 0.230", "0.75 | 2.19 | 0.398 | 0.059", "1.00 | 2.92 | (0.449) | 0.000", "1.39 | 4.05 | (0.583) | 0.146", "1.78 | 5.21 | (1.018) | 0.607", "2.18 | 6.37 | (1.786) | 1.408", "2.59 | 7.57 | (2.952) | 2.611"]}, "host_crystal": {"primitive_cell_Å": ["5.1136 0.0000 -0.0068", "0.0000 5.1816 0.0000", "-0.8647 0.0000 5.2237"], "supercell_matrix": [[-1, 2, -1], [1, 2, 1], [2, -1, -1]], "nearest_image_Å": 12.4, "means_over_directions_in_r²SCAN": {"optical_permittivity": 4.55, "static_permittivity": 17.6, "mean_longitudinal_optical_phonon_meV": 83}, "masses_of_one_band_and_valley_in_HSE06": {"electron": {"density_of_states": 1.6, "harmonic_mean": 1.3}, "hole": {"density_of_states": 3.1, "harmonic_mean": 2.7}}}, "notes_on_the_results": {"notes_with_values_in_HSE06_unless_they_name_another_method": ["The search for starts, in HSE06 or r²SCAN, met a state well under its own lowest Al_Hf–F_O(+2), at this charge or another, in which the host had rearranged further or another defect had formed. That state wasn't taken as a start.", "The search for starts, in HSE06 or r²SCAN, met a state well under its own lowest Al_Hf–F_O(+1), at this charge or another, in which the host had rearranged further or another defect had formed. That state wasn't taken as a start.", "In the search for starts this pair at +2 lay above its separated parts at every Fermi level, so there it isn't bound, and would last only while they can't move.", "In r²SCAN a carrier spread over the cell on relaxing, so there are no values.", "With no defect, this host traps two holes in HSE06 as an O–O bond, and this level is little deeper than that, if at all. "]}, "run_times": ["HSE06 relaxation and search for lower electronic states in our DFT code, 3 runs (144 atoms): 38 to 47 s each on one H100.", "HSE06 in our DFT code: both charges' relaxations, the points of both curves, and the searches for lower electronic states (144 atoms): 369 s on one H100.", "HSE06 relaxation of the perfect supercell, and band edges in the primitive cell, in our DFT code (144 atoms): 19 s on one H200.", "HSE06 electron–phonon couplings with the band edges in our DFT code (144 atoms): 125 s on one H100.", "DD-r²SCAN in our DFT code: both charges' relaxations, the points of both curves, and the searches for lower electronic states (144 atoms): 484 s on one H100.", "DD-r²SCAN relaxation of the perfect supercell, and band edges in the primitive cell, in our DFT code (144 atoms): 26 s on one H200.", "HISS in our DFT code: both charges' relaxations, the points of both curves, and the searches for lower electronic states (144 atoms): 443 s on one H100.", "HISS relaxation of the perfect supercell, and band edges in the primitive cell, in our DFT code (144 atoms): 49 s on one H200.", "r²SCAN in our DFT code: both charges' relaxations, the points of both curves, and the searches for lower electronic states (144 atoms): 1,820 s on 32 vCPUs (Intel Xeon 6975P-C).", "r²SCAN relaxation of the perfect supercell, and band edges in the primitive cell, in our DFT code (144 atoms): 21 s on 32 vCPUs (AMD EPYC)."]}